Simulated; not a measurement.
{"title": "GeCl₄(g) + H* → GeCl₃* + HCl(g), at a surface Si atom on H-covered Si(110)", "sort": "exchange with a surface group", "process": "epitaxy on Si from the vapour, or its doping, pretreatment or contamination", "equation": "GeCl₄(g) + H* → GeCl₃* + HCl(g)", "surface": "H-covered Si(110): unreconstructed. Each dangling bond bears H. The site is a surface Si atom. In the equation, * marks a group on the surface.", "molecules": ["germanium tetrachloride"], "series": [{"series": "exchange with a surface group, as the reaction changes (crystal: Si; face: (110); cover of the other sites: H; at a surface Si atom)", "what_changes": "the reaction", "here": "GeCl₄(g) + H* → GeCl₃* + HCl(g)"}, {"series": "exchange with a surface group, as the face changes (reaction: GeCl₄(g) + H* → GeCl₃* + HCl(g); crystal: Si; cover of the other sites: H; at a surface Si atom)", "what_changes": "the face", "here": "(110)"}, {"series": "exchange with a surface group, as the crystal changes (reaction: GeCl₄(g) + H* → GeCl₃* + HCl(g); face: (110); cover of the other sites: H)", "what_changes": "the crystal", "here": "Si, at a surface Si atom"}], "method": {"slab": "The slab has 5 atomic layers, and was built at the bulk's r²SCAN+rVV10 lattice constants. Its lowest layer is held, as is the underside's ending of H. The top's reconstruction and cover were chosen, and weren't tested against others. For this record DFT relaxed all but the 24 held atoms of the slab's 84 (Si₆₀H₂₄), in a periodic cell of 11.53 by 10.87 Å at 90° (1.25 nm²) that is 27.5 Å high. Any DFT that went into making the slab beforehand, as for its lattice constants, was done in our DFT code, another plane-wave PAW code.", "dft": "Plane-wave PAW DFT in VASP 6.6.1, with a cutoff of 500 eV, a 2×2 mesh of k-points shifted from Γ by 0.5 and 0.5 of a step, Gaussian smearing of 0.02 eV and a dipole correction. Each gas is one molecule in a box, at the same cutoff. The PAW datasets are VASP's Cl_h, Ge_d, H_GW and Si, whose projectors are applied in real space on slabs. Structures were converged on r²SCAN+rVV10's own forces, to 0.03 eV/Å unless a doubt says otherwise, by our optimiser, in which a learned potential only chooses the next point. Each energy is then a single point from a fresh start, with its total moment held at a whole number. Where a closed shell on a slab had orbitals that polarise easily, or a narrow gap, a start with opposed moments was tried too, and a triplet if that won, if the gap was narrow or, in r²SCAN+rVV10, if one atom had filled and empty levels close together. A molecule with a small gap was tried at other total moments. Other methods began from r²SCAN+rVV10's moments, and on a slab kept an open shell's total. The lowest state is given, and that search can miss a lower one. The values in HSE06-D3(BJ), rev-vdW-DF2 and RPBE are such single points on r²SCAN+rVV10's structures, and not those methods' own minima or saddles. RPBE has no dispersion term, so can put a state that dispersion binds, as it does a large adsorbed molecule, far too high. Short launches in RPBE start each run, seed its spins, and print the charges of r²SCAN+rVV10's orbitals, which they then hold still. Their energies and forces, of which VASP can warn, aren't used.", "search": "Paths were searched with the potential PET-MAD (PET-MAD-S 1.6, learned from r²SCAN without spin), with D3(BJ) added. From 1 choice of reacting atoms it relaxed 112 poses with the bonds half made, tried to climb from 16 of them to saddles, and drove the bonds from 10 other starts, and found 21 paths, repeats included. 2 of the lowest paths were then tried in DFT. The record gives one that runs downhill from the gas if there is one, and otherwise the lowest, preferring those without side reactions. Each saddle has a negative curvature in DFT, and was followed down on both sides. A lower path, or another reaction altogether, may exist. Any barrier between the gas and the path's start wasn't searched for in DFT.", "clusters": "A value “on a cluster” is the slab's in HSE06-D3(BJ), plus the named method's less HSE06-D3(BJ)'s on H10Cl4GeSi4, which is cut from each structure around the reacting atoms, with H on its 7 cut bonds. A gas is its own cluster. Those runs are PySCF's, all-electron and scalar-relativistic (X2C), with density fitting and no counterpoise correction. The functionals are in x2c-TZVPPall with added diffuse functions, and the VV10 and rVV10 terms are evaluated on densities that were converged without them. CCSD(T) is on restricted Hartree–Fock orbitals in x2c-TZVPPall, with a frozen core, and without the empty natural orbitals that MP2 and HSE06 hardly fill. MP2 adds those orbitals and the step to x2c-QZVPPall with diffuse functions, without extrapolating. Whatever the cluster leaves out, such as most of a molecule's binding by dispersion, stays the hybrid's. As a test of the cut, the change from r²SCAN+rVV10 to HSE06-D3(BJ) in the barrier differs by 0.05 eV between cluster and slab, or 2% of that value. In six other cases, ωB97M-V's values on a cluster lay a mean 0.07 eV (6%) from its values on the whole slab in our DFT code, mostly binding more, and 0.19 eV (25%) for one adsorption.", "zero_point_terms": "They are harmonic, from the vibrations of 12 atoms at and around the reacting bonds, with all the others held. Each is for r²SCAN+rVV10's own states, and needn't suit a method whose value is between others. DFT's are from central differences of 0.03 Å, which soften the turning of an X–H, so that a free H₂'s or HF's reads up to about 200i cm⁻¹. "}, "known_errors": ["This sort of step hasn't been checked against measurements. Where 17 of our saddles' energies from the gas were set against experiments, mostly for small molecules on silicon and metals, r²SCAN+rVV10 was off by 0.38 eV on average (70% of their mean size), and too low in 16. On the same structures the error was 0.30 eV (55%) in rev-vdW-DF2, 0.28 eV (51%) in RPBE. These checks, and any counts of repeated searches, are from calculations in our DFT code, another code. On our DFT code's structures for 81 cases, VASP's barriers and energies differed from that code's by a mean 0.016 eV in r²SCAN+rVV10 (1.4% of their mean size), by 0.009 eV or less in HSE06-D3(BJ) and RPBE (under 1%), and by 0.031 eV in rev-vdW-DF2 (3%). In the 38 quickest of 64 cases that were repeated whole, r²SCAN+rVV10's values differed by a median 0.013 eV (1%). But three of those searches ended with another path or site, and had values up to fourfold, or 1.5 eV, apart.", "In 94 random steps of this kind, a second search with two to four times the tries found a path more than 0.1 eV lower, or one with no barrier, in 6, where barriers averaged 1.0 eV. Six slower ones hadn't ended, and neither search can find a mechanism that wasn't among its routes.", "In our DFT code, a finer k-mesh moved barriers and reaction energies by under 0.01 eV on average (under 1%), and by 0.17 eV at most.", "Energies are electronic ones, extrapolated to no smearing, with no zero-point, thermal or entropy terms and no spin–orbit coupling. They hold for this slab and coverage, and the slab's size wasn't varied for this case."], "reacting_bonds": {"site_and_mechanism": "the two bonds swap partners", "bonds_to_form": ["Ge85–Si5", "Cl86–H83"], "bonds_to_break": ["Ge85–Cl86", "Si5–H83"]}, "outcome": "One saddle was found on the path.", "values": [{"quantity": "barrier", "definition": "The energy of the saddle less that of the path's start.", "eV": {"r²SCAN+rVV10": 2.35, "CCSD(T) on a cluster": 2.74, "HSE06-D3(BJ)": 2.36, "rev-vdW-DF2": 2.14, "RPBE": 2.72, "ωB97M-V on a cluster": 2.68}, "agreement": "The slab's 3 methods with dispersion span 0.22 eV, or 9% of r²SCAN+rVV10's value.", "zero_point_term_to_add_eV": {"r²SCAN+rVV10": -0.11}}, {"quantity": "saddle's energy from the gas", "definition": "The energy of the saddle less that of the reactants apart. It's negative where the saddle lies below the gas's level.", "eV": {"r²SCAN+rVV10": 2.02, "CCSD(T) on a cluster": 2.34, "HSE06-D3(BJ)": 1.92, "rev-vdW-DF2": 1.8, "RPBE": 2.9, "ωB97M-V on a cluster": 2.28}, "agreement": "The slab's 3 methods with dispersion agree on the sign, and span 0.22 eV, or 11% of r²SCAN+rVV10's value. RPBE, without dispersion, has the same sign as r²SCAN+rVV10.", "zero_point_term_to_add_eV": {"r²SCAN+rVV10": -0.09}}, {"quantity": "reverse barrier", "definition": "The energy of the saddle less that of the path's end.", "eV": {"r²SCAN+rVV10": 2.24, "CCSD(T) on a cluster": 2.64, "HSE06-D3(BJ)": 2.38, "rev-vdW-DF2": 2.12, "RPBE": 2.37, "ωB97M-V on a cluster": 2.58}, "agreement": "The slab's 3 methods with dispersion span 0.26 eV, or 12% of r²SCAN+rVV10's value.", "zero_point_term_to_add_eV": {"r²SCAN+rVV10": -0.09}}, {"quantity": "largest rise", "definition": "Each method's own largest rise from one state to a later one, between the reactants and the products, among the states that it calculated. In r²SCAN+rVV10 it's from the path's start to the saddle.", "eV": {"r²SCAN+rVV10": 2.35, "CCSD(T) on a cluster": 2.74, "HSE06-D3(BJ)": 2.36, "rev-vdW-DF2": 2.14, "RPBE": 2.9, "ωB97M-V on a cluster": 2.68}, "agreement": "The slab's 3 methods with dispersion span 0.22 eV, or 9% of r²SCAN+rVV10's value.", "zero_point_term_to_add_eV": {"r²SCAN+rVV10": -0.11}}, {"quantity": "adsorption energy", "definition": "The energy of the path's start less that of the reactants apart. It's negative where the gas binds, before it reacts. Only places near the reacting sites were searched.", "eV": {"r²SCAN+rVV10": -0.33, "CCSD(T) on a cluster": -0.4, "HSE06-D3(BJ)": -0.44, "rev-vdW-DF2": -0.34, "RPBE": 0.18, "ωB97M-V on a cluster": -0.41}, "agreement": "The slab's 3 methods with dispersion agree on the sign, and span 0.11 eV, or 33% of r²SCAN+rVV10's value. RPBE, without dispersion, has the opposite sign to r²SCAN+rVV10.", "zero_point_term_to_add_eV": {"r²SCAN+rVV10": 0.01}}, {"quantity": "reaction energy", "definition": "The energy of the products apart less that of the reactants apart. It's negative where the step releases energy. The surface after was relaxed from this path's end, and may not be in its lowest form.", "eV": {"r²SCAN+rVV10": 0.05, "CCSD(T) on a cluster": -0.08, "HSE06-D3(BJ)": -0.2, "rev-vdW-DF2": -0.07, "RPBE": 0.49, "ωB97M-V on a cluster": -0.07}, "agreement": "The slab's 3 methods with dispersion disagree on the sign, and span 0.25 eV. RPBE, without dispersion, has the same sign as r²SCAN+rVV10. CCSD(T) on a cluster has the opposite sign to r²SCAN+rVV10. ωB97M-V on a cluster has the opposite sign to r²SCAN+rVV10.", "zero_point_term_to_add_eV": {"r²SCAN+rVV10": -0.04}}, {"quantity": "reaction energy before anything leaves", "definition": "The energy of the path's end less that of the reactants apart.", "eV": {"r²SCAN+rVV10": -0.21, "CCSD(T) on a cluster": -0.3, "HSE06-D3(BJ)": -0.46, "rev-vdW-DF2": -0.33, "RPBE": 0.53, "ωB97M-V on a cluster": -0.3}, "agreement": "The slab's 3 methods with dispersion agree on the sign, and span 0.25 eV, or 119% of r²SCAN+rVV10's value. RPBE, without dispersion, has the opposite sign to r²SCAN+rVV10.", "zero_point_term_to_add_eV": {"r²SCAN+rVV10": 0.0}}, {"quantity": "desorption energy of what leaves", "definition": "The energy of the products apart less that of the path's end. It includes the surface's relaxation afterwards, and no barrier to it was searched for.", "eV": {"r²SCAN+rVV10": 0.26, "CCSD(T) on a cluster": 0.22, "HSE06-D3(BJ)": 0.26, "rev-vdW-DF2": 0.26, "RPBE": -0.04, "ωB97M-V on a cluster": 0.23}, "agreement": "The slab's 3 methods with dispersion agree on the sign, and span 0.00 eV, or 0% of r²SCAN+rVV10's value. RPBE, without dispersion, has the opposite sign to r²SCAN+rVV10.", "zero_point_term_to_add_eV": {"r²SCAN+rVV10": -0.04}}], "rate_constants": {"about": "log₁₀ of rates in s⁻¹ over one saddle at one site, by harmonic transition-state theory. Each takes its method's energies, and r²SCAN+rVV10's quantum vibrations of the atoms that the zero-point terms cover, with those under 50 cm⁻¹ raised to that. The spread is that of the methods with dispersion. It isn't the whole error, since tunnelling, other paths, anharmonic motion and the other atoms' entropy are left out. None is given where a barrier is too low for the theory, or from a molecule that the method binds by under 3kT. They haven't been checked against measurements, and aren't rates of growth or etching.", "tables": [{"of": "From the gas over the saddle. It's for a free site and an ideal gas at 1 Torr, and holds while adsorbed molecules mostly desorb again. None is given where they would mostly fill the site.", "rates": [{"celsius": 400, "log10_per_second": {"r²SCAN+rVV10": -12.9, "CCSD(T) on a cluster": -15.3, "HSE06-D3(BJ)": -12.2, "rev-vdW-DF2": -11.2, "RPBE": -19.5, "ωB97M-V on a cluster": -14.8}, "spread_in_decades": 4.1}, {"celsius": 600, "log10_per_second": {"r²SCAN+rVV10": -9.3, "CCSD(T) on a cluster": -11.1, "HSE06-D3(BJ)": -8.7, "rev-vdW-DF2": -8.0, "RPBE": -14.4, "ωB97M-V on a cluster": -10.8}, "spread_in_decades": 3.1}, {"celsius": 800, "log10_per_second": {"r²SCAN+rVV10": -7.0, "CCSD(T) on a cluster": -8.5, "HSE06-D3(BJ)": -6.5, "rev-vdW-DF2": -5.9, "RPBE": -11.1, "ωB97M-V on a cluster": -8.2}, "spread_in_decades": 2.6}, {"celsius": 1000, "log10_per_second": {"r²SCAN+rVV10": -5.4, "CCSD(T) on a cluster": -6.7, "HSE06-D3(BJ)": -5.0, "rev-vdW-DF2": -4.5, "RPBE": -8.9, "ωB97M-V on a cluster": -6.4}, "spread_in_decades": 2.2}]}, {"of": "From the path's start over the saddle. The molecule can desorb instead, so this doesn't rank gases by how readily they react.", "rates": [{"celsius": 400, "log10_per_second": {"r²SCAN+rVV10": -4.0, "CCSD(T) on a cluster": -6.9, "HSE06-D3(BJ)": -4.1, "rev-vdW-DF2": -2.4, "RPBE": null, "ωB97M-V on a cluster": -6.5}, "spread_in_decades": 4.5}, {"celsius": 600, "log10_per_second": {"r²SCAN+rVV10": -0.1, "CCSD(T) on a cluster": -2.3, "HSE06-D3(BJ)": -0.1, "rev-vdW-DF2": 1.2, "RPBE": null, "ωB97M-V on a cluster": -2.0}, "spread_in_decades": 3.5}, {"celsius": 800, "log10_per_second": {"r²SCAN+rVV10": 2.4, "CCSD(T) on a cluster": 0.6, "HSE06-D3(BJ)": 2.4, "rev-vdW-DF2": 3.4, "RPBE": null, "ωB97M-V on a cluster": 0.8}, "spread_in_decades": 2.8}, {"celsius": 1000, "log10_per_second": {"r²SCAN+rVV10": null, "CCSD(T) on a cluster": 2.6, "HSE06-D3(BJ)": 4.1, "rev-vdW-DF2": null, "RPBE": null, "ωB97M-V on a cluster": 2.8}}]}, {"of": "Backwards from the path's end over the saddle. The molecule can desorb instead, so this doesn't rank gases by how readily they react.", "rates": [{"celsius": 400, "log10_per_second": {"r²SCAN+rVV10": -4.1, "CCSD(T) on a cluster": -7.1, "HSE06-D3(BJ)": -5.2, "rev-vdW-DF2": -3.3, "RPBE": null, "ωB97M-V on a cluster": -6.7}, "spread_in_decades": 3.8}]}]}, "notes": ["HSE06-D3(BJ)'s exact exchange is on VASP's coarser grid (PRECFOCK = Fast). "], "states": {"about": "All of these are r²SCAN+rVV10's, unless a key names another method. An atom's number is its place in the cell, and a bonded neighbour is any atom within about 1.3 times the sum of the covalent radii, which at a saddle can be a mere contact. Energies count from the surface before the step, with any arriving gas far away. An imaginary wavenumber is from DFT's curvature along a direction that the optimiser's model gave, so its size is roughly a lower limit. Stiff vibrations are the harmonic ones above 1300 cm⁻¹, of the atoms around the reacting bonds alone. A slab's gap and edges are those of the whole thin slab at its k-points, surface states and underside included, so they aren't the material's own. Those points omit Γ, so they can overstate even the slab's gap, and serve only to compare states. Where a molecule has no bound empty level, its LUMO is a state of its box. The dipole is the whole cell's, and is positive where its positive end is on top. Bader's charges are left out where their basins were doubtful, and on a slab with covalent bonds between like atoms, where their signs can mislead. Hirshfeld's are on another scale, and are usually several times smaller. ", "in_order": [{"state": "the surface before the step", "is": "a minimum", "lengths_Å": {"Si5–H83": 1.49}, "stiff_vibrations_per_cm": [2144, 2147, 2150], "bonded_neighbours_Å": {"Si5": "H83 1.49, Si2 2.34, Si3 2.34, Si17 2.35", "H83": "Si5 1.49"}, "hirshfeld_charges_e": {"Si5": 0.07, "H83": -0.07}, "gap_eV": {"r²SCAN+rVV10": 2.07, "HSE06-D3(BJ)": 2.51}, "band_edges_from_the_vacuum_eV": {"r²SCAN+rVV10": {"highest_filled": -5.3, "lowest_empty": -3.23}, "HSE06-D3(BJ)": {"highest_filled": -5.53, "lowest_empty": -3.02}}, "dipole_e_Å": 0.0}, {"state": "the arriving gas", "is": "a molecule of GeCl₄", "lengths_Å": {"Ge85–Cl86": 2.12}, "bonded_neighbours_Å": {"Ge85": "Cl86 2.12, Cl87 2.12, Cl89 2.12, Cl88 2.12", "Cl86": "Ge85 2.12"}, "hirshfeld_charges_e": {"Ge85": 0.41, "Cl86": -0.1}, "homo_lumo_gap_eV": {"r²SCAN+rVV10": 5.27, "HSE06-D3(BJ)": 6.34}}, {"state": "the path's start", "is": "a minimum", "energy_eV": -0.33, "lengths_Å": {"Ge85–Si5": 5.19, "Cl86–H83": 3.32, "Ge85–Cl86": 2.12, "Si5–H83": 1.49}, "stiff_vibrations_per_cm": [2143, 2146, 2153], "bonded_neighbours_Å": {"Si5": "H83 1.49, Si3 2.34, Si2 2.34, Si17 2.35", "H83": "Si5 1.49", "Ge85": "Cl88 2.12, Cl89 2.12, Cl86 2.12, Cl87 2.12", "Cl86": "Ge85 2.12"}, "hirshfeld_charges_e": {"Si5": 0.06, "H83": -0.08, "Ge85": 0.41, "Cl86": -0.07}, "gap_eV": {"r²SCAN+rVV10": 1.91, "HSE06-D3(BJ)": 2.51}, "dipole_e_Å": 0.01}, {"state": "the saddle", "is": "a saddle", "energy_eV": 2.02, "lengths_Å": {"Ge85–Si5": 2.8, "Cl86–H83": 1.8, "Ge85–Cl86": 2.6, "Si5–H83": 1.78}, "angles_deg": {"Cl86–Ge85–Si5": 82, "H83–Si5–Ge85": 40, "Ge85–Cl86–H83": 45, "Si5–H83–Cl86": 167}, "imaginary_wavenumber_per_cm": 805, "stiff_vibrations_per_cm": [2202, 2203], "bonded_neighbours_Å": {"Si5": "H83 1.78, Si2 2.34, Si3 2.34, Si17 2.43, Ge85 2.80", "H83": "Si5 1.78, Ge85 1.83", "Ge85": "H83 1.83, Cl89 2.14, Cl88 2.14, Cl87 2.20, Cl86 2.60, Si5 2.80", "Cl86": "Ge85 2.60"}, "hirshfeld_charges_e": {"Si5": 0.06, "H83": -0.01, "Ge85": 0.37, "Cl86": -0.16}, "gap_eV": {"r²SCAN+rVV10": 1.12, "HSE06-D3(BJ)": 1.61}, "dipole_e_Å": -0.5}, {"state": "the path's end", "is": "a minimum", "energy_eV": -0.21, "lengths_Å": {"Ge85–Si5": 2.42, "Cl86–H83": 1.29, "Ge85–Cl86": 4.54, "Si5–H83": 5.2}, "stiff_vibrations_per_cm": [2178, 2179, 2806], "bonded_neighbours_Å": {"Si5": "Si2 2.35, Si3 2.35, Si17 2.38, Ge85 2.42", "H83": "Cl86 1.29", "Ge85": "Cl88 2.15, Cl87 2.16, Cl89 2.18, Si5 2.42", "Cl86": "H83 1.29"}, "hirshfeld_charges_e": {"Si5": 0.03, "H83": 0.07, "Ge85": 0.3, "Cl86": -0.09}, "gap_eV": {"r²SCAN+rVV10": 2.06, "HSE06-D3(BJ)": 2.5}, "dipole_e_Å": -0.53}, {"state": "the surface after the step", "is": "a minimum", "lengths_Å": {"Ge85–Si5": 2.43}, "stiff_vibrations_per_cm": [2178, 2179], "bonded_neighbours_Å": {"Si5": "Si3 2.35, Si2 2.35, Si17 2.38, Ge85 2.43", "Ge85": "Cl88 2.16, Cl89 2.16, Cl87 2.17, Si5 2.43"}, "hirshfeld_charges_e": {"Si5": 0.03, "Ge85": 0.3}, "gap_eV": {"r²SCAN+rVV10": 2.06, "HSE06-D3(BJ)": 2.5}, "band_edges_from_the_vacuum_eV": {"r²SCAN+rVV10": {"highest_filled": -6.01, "lowest_empty": -3.94}, "HSE06-D3(BJ)": {"highest_filled": -6.25, "lowest_empty": -3.75}}, "dipole_e_Å": -0.49}, {"state": "the leaving gas", "is": "a molecule of HCl", "lengths_Å": {"Cl86–H83": 1.28}, "stiff_vibrations_per_cm": [2978], "bonded_neighbours_Å": {"H83": "Cl86 1.28", "Cl86": "H83 1.28"}, "hirshfeld_charges_e": {"H83": 0.11, "Cl86": -0.11}, "homo_lumo_gap_eV": {"r²SCAN+rVV10": 7.79, "HSE06-D3(BJ)": 8.31}}]}, "structures": {"about": "Positions in Å of the reacting groups and the atoms that hold them, with the vacuum along +z. The slab is periodic in its plane, so two bonded atoms may be printed a cell apart. The minima and saddles are r²SCAN+rVV10's.", "the path's start": "Si2 3.84 1.38 14.88; Si3 7.69 1.37 14.87; Si5 5.77 2.72 14.87; Si17 5.77 4.08 12.95; H83 5.78 3.61 16.07; Ge85 3.78 4.64 19.26; Cl86 5.52 5.69 18.64; Cl87 3.83 2.67 18.48; Cl88 3.73 4.55 21.37; Cl89 2.05 5.64 18.55", "the saddle": "Si2 3.75 1.29 14.85; Si3 7.78 1.29 14.85; Si5 5.76 2.49 14.93; Si17 5.77 4.07 13.08; H83 5.76 3.68 16.26; Ge85 5.77 2.59 17.73; Cl86 5.77 5.15 17.29; Cl87 5.76 0.39 17.79; Cl88 7.65 2.89 18.69; Cl89 3.91 2.91 18.73", "the path's end": "Si2 3.80 1.31 14.85; Si3 7.74 1.31 14.84; Si5 5.77 2.58 14.88; Si17 5.77 4.10 13.04; H83 5.08 6.20 18.56; Ge85 5.80 3.09 17.25; Cl86 5.47 7.43 18.54; Cl87 5.78 1.17 18.22; Cl88 7.49 4.10 18.12; Cl89 4.07 4.08 18.13"}, "run_times": ["relaxations with the learned potential PET-MAD and D3(BJ) (84 atoms): 26 s on 8 vCPUs (AMD EPYC).", "search for the step's paths with the learned potential PET-MAD and D3(BJ) (89 atoms): 1,681 s on 16 vCPUs (AMD EPYC).", "single points of a molecule or a capped cluster in HSE06-D3(BJ), ωB97M-V, r²SCAN+rVV10, in a triple-zeta basis, in PySCF, 4 runs (2 to 17 atoms): 10 to 135 s each on 8 vCPUs (AMD EPYC).", "CCSD(T) of a molecule or a capped cluster in a triple-zeta basis, with MP2 in a quadruple-zeta one, in PySCF, 3 runs (2 to 14 atoms): 5 to 74 s each on 8 vCPUs (AMD EPYC).", "single points of a molecule or a capped cluster in HSE06-D3(BJ), ωB97M-V, r²SCAN+rVV10, in a triple-zeta basis, in PySCF, 3 runs (19 atoms): 138 to 216 s each on 16 vCPUs (AMD EPYC).", "CCSD(T) of a molecule or a capped cluster in a triple-zeta basis, with MP2 in a quadruple-zeta one, in PySCF, 4 runs (17 to 19 atoms): 495 to 2,049 s each on 16 vCPUs (AMD EPYC)."]}